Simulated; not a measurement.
{"formula": "TlCdIBr2", "space_group": "P2_1/m", "property": "relaxed structure and formation energy", "method": {"name": "r²SCAN+rVV10", "program": "our DFT code"}, "notes": ["The values with spin–orbit coupling rest on a further run, with no atom moved. All the others leave it out. In our tests on six compounds, our DFT code and VASP differed by 0.01 eV per atom on average in the coupling's effect on the formation energy.", "The hull is built from a list of measured and predicted phases of these elements, in the same method. Most of those were relaxed by a learned potential and then loosely by DFT, which in a few left the potential's cell as it was.", "Without spin–orbit coupling, which lowers free atoms of Tl, Pb, Bi and Po, the cohesive energy is too high.", "A label such as Br1 counts that element's sites, in the structure's order.", "Our list of phases has no other structure of this formula, so none was compared.", "Without spin–orbit coupling, the gap in r²SCAN+rVV10 of a halide of Tl or Pb is typically about 10% too narrow.", "With spin–orbit coupling a gap in r²SCAN+rVV10 is usually too narrow, so it needn't be nearer the real one than the gap without."], "caution": "Some of these results are doubtful; see the notes after them.", "structure": {"cell": {"a": 8.047, "b": 5.845, "c": 7.452, "beta": 81.6}, "sites": [["Tl", "2e", 0.1131, 0.25, 0.3085], ["Cd", "2e", 0.4517, 0.25, 0.8105], ["I", "2e", 0.1122, 0.25, 0.8067], ["Br", "2e", 0.5279, 0.25, 0.1478], ["Br", "2e", 0.7148, 0.25, 0.57]], "relaxed_in": "r²SCAN+rVV10", "before_relaxation": {"source": "a calculated one from the Alexandria database", "space_group": "P2_1/m", "cell": {"a": 8.043, "b": 6.059, "c": 8.74, "beta": 96.44}, "sites": [["Tl", "2e", 0.2207, 0.25, 0.3706], ["Cd", "2e", 0.411, 0.25, 0.8391], ["I", "2e", 0.0735, 0.25, 0.7387], ["Br", "2e", 0.546, 0.25, 0.1298], ["Br", "2e", 0.6003, 0.25, 0.6127]]}}, "values": {"formation_energy_eV_per_atom": -0.872, "energy_above_hull_meV_per_atom": 58, "cohesive_energy_eV_per_atom": 2.49, "band_gap_eV": 2.95, "gap_is_direct": true, "least_direct_gap_eV": 2.95, "density_g_per_cm3": 5.78, "volume_Å3_per_atom": 34.67, "magnetic_order": "none", "formation_energy_with_spin_orbit_eV_per_atom": -0.831, "band_gap_with_spin_orbit_eV": 2.63, "least_direct_gap_with_spin_orbit_eV": 2.63, "dimensions_of_bonding": 3, "is_polar": false, "nearest_neighbours_Å": {"Cd–Br": 2.57, "Cd–I": 2.74, "Tl–Br": 3.38}, "neighbours": {"Tl": "4 Br (1 at 3.38, 2 at 3.41 and 1 at 3.50 Å) and 4 I (2 at 3.61, 1 at 3.71 and 1 at 3.74 Å) [TlBr₄I₄ cube]", "Cd": "4 Br (1 at 2.57, 1 at 2.67 and 2 at 2.95 Å) and 1 I at 2.74 Å [CdBr₄I trigonal bipyramid]", "I": "1 Cd at 2.74 Å and 4 Tl (2 at 3.61, 1 at 3.71 and 1 at 3.74 Å)", "Br1": "3 Cd (1 at 2.67 and 2 at 2.95 Å) and 1 Tl at 3.38 Å", "Br2": "1 Cd at 2.57 Å and 3 Tl (2 at 3.41 and 1 at 3.50 Å)"}, "lowest_mixture_of_other_formulas": [{"formula": "TlCdBr3", "space_group": "Pnma", "share_of_atoms": 0.667, "formation_energy_eV_per_atom": -1.033, "structure_is_from": "the Materials Project"}, {"formula": "Tl4CdI6", "space_group": "P4/mnc", "share_of_atoms": 0.183, "formation_energy_eV_per_atom": -0.736, "structure_is_from": "the Materials Project"}, {"formula": "CdI2", "space_group": "P6_3mc", "share_of_atoms": 0.15, "formation_energy_eV_per_atom": -0.71, "structure_is_from": "the Materials Project"}], "energy_above_that_mixture_meV_per_atom": 58}, "notes_on_the_results": {"notes": ["DFT reaches this structure both by itself and after a learned potential has taken the relaxation's first steps. No distortion of lower symmetry was looked for, except any that an order of spins or orbitals brings, so the crystal may be unstable against one.", "The crystal's relaxation moved far from the starting structure.", "Through its 4 I and 4 Br, Tl shares faces with 2 Tl, edges with 4 Tl and 3 Cd, and corners with 2 Tl and 4 Cd. Through its 1 I and 4 Br, Cd shares edges with 3 Tl and 2 Cd, and corners with 4 Tl and 2 Cd (Cd–Br–Cd 165°).", "The crystal's strongest bonds, judged by their lengths, formed layers before its relaxation, and now form a three-dimensional network. A bond that joins them, Tl–Br, has shortened from 5.63 to 3.50 Å.", "The formation energy is relative to hcp Tl, hcp Cd, solid I₂ and solid Br₂.", "No moments survive from a start with parallel spins.", "The band gap is direct, at the zone-boundary point k = (0.5, 0, 0.5). Here k is in the reciprocal axes of the conventional cell."], "on_the_method": {"known_error": "On compounds with a large volume per atom in our tests, it missed measured formation enthalpies by 0.06 eV per atom and volumes by 1.7% on average. Its competing phases and elements may have used any of our builds. Put on one zero, their energies agreed within 0.13 meV per atom in nine of ten, but about one magnetic run in fifty ended in another state."}}, "run_times": {"relaxation_and_ground_state": ["The learned potential PET-MAD, first guess at the structure, which DFT may not use (10 atoms): 17 s on 4 vCPUs (AMD EPYC).", "Our DFT code, r²SCAN+rVV10 single point, 3 runs (10 atoms, 24 k-points): from 18 s (spin-polarised) to 20 s on 4 vCPUs (Intel Xeon), summing to 57 s.", "Our DFT code, r²SCAN+rVV10 relaxation, 4 runs (10 atoms): from 6 s (24 k-points, 4 steps) to 32 s (24 k-points, 14 steps) on 16 vCPUs (Intel Xeon), summing to 59 s.", "Our DFT code, r²SCAN+rVV10 relaxation (10 atoms, 18 k-points, 12 steps): 36 s on 4 vCPUs (Intel Xeon).", "Our DFT code, r²SCAN+rVV10 single point with band energies (10 atoms, 24 k-points, bands at 85 k-points): 16 s on 16 vCPUs (Intel Xeon).", "Our DFT code, r²SCAN+rVV10 single point with band energies, 2 runs (10 atoms, 24 k-points): 17 s (bands at 30 k-points) and 17 s (bands at 20 k-points) on 4 vCPUs (Intel Xeon).", "Our DFT code, r²SCAN+rVV10+SOC single point with band energies, 2 runs (10 atoms, 24 k-points): 8 s (bands at 14 k-points) and 15 s (with a search for the band edges over many further k-points) on 16 vCPUs (Intel Xeon).", "Together these used 36 vCPU-minutes."]}}